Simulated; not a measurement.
{"formula": "LaAmBr4", "space_group": "C2/c", "property": "magnetic ground state among collinear orders", "method": {"name": "r²SCAN+rVV10", "program": "dft", "known_error": "On compounds of Ce, Yb and the actinides in our tests, it told rightly whether a magnet has a net moment or is an antiferromagnet in 29 of 41, and gave moments to 30 of 43 that have no magnetic order."}, "notes": ["The moments are spins alone, and a site's is that within a sphere whose radius is about 0.4 of its atom's shortest bond.", "The values with spin–orbit coupling rest on a further run, with no atom moved and the spins started along c. All the others leave it out.", "Nearly all the compounds of Am from which the hull is built are copies of like elements' compounds, so a missing competing phase is likelier than usual.", "In our tests against measurement, r²SCAN bound trivalent americium too weakly, by about 0.8 eV for each Am atom, and tetravalent by 0.4. So it can make americium divalent where it really isn't.", "r²SCAN puts the filled 5f levels of americium too high and the empty ones too low, so the real gap may be much wider than r²SCAN's, as it was by 1.5 to 2 eV in our tests of three dioxides.", "The ground state's two gaps alone don't show whether spin–orbit coupling has inverted the bands."], "caution": "Some of these results are doubtful; see the notes after them.", "structure": {"cell": {"a": 9.518, "b": 13.528, "c": 7.071, "beta": 125.57}, "sites": [["La", "4e", 0, 0.003, 0.25], ["Am", "4e", 0, 0.6341, 0.25], ["Br", "8f", 0.1224, 0.1812, 0.0854], ["Br", "8f", 0.1894, 0.4386, 0.2563]], "relaxed_in": "r²SCAN+rVV10", "starting_structure": "a guess, made by putting other elements into another crystal's structure, with its cell estimated from like compounds, by learned potentials and a fit to DFT's volumes"}, "values": {"magnetic_order": "antiferromagnetic", "kind_of_order_is_decided_in_this_method": true, "net_moment_μB_per_formula_unit": 0.0, "site_moments_μB": {"Am": [6.67, -6.67]}, "with_spin_orbit": {"sizes_of_spin_moments_μB": {"Am": 6.51}}, "without_it_on_the_same_k_points": {"sizes_of_spin_moments_μB": {"Am": 6.67}}, "list_of_orders": [{"order": "the ground state's order (spins opposed in half of the Am–Am pairs at 5.04 Å and all at 5.07 Å)", "energy_meV_per_magnetic_atom": -18.4}, {"order": "parallel spins", "energy_meV_per_magnetic_atom": 0}, {"order": "spins opposed in all of the Am–Am pairs at 5.04 Å and none at 5.07 Å", "energy_meV_per_magnetic_atom": 0.7}, {"order": "spins opposed in half of the Am–Am pairs at 5.04 Å and none at 5.07 Å", "energy_meV_per_magnetic_atom": 12.6}]}, "ground_state": {"method": "r²SCAN+rVV10", "program": "dft", "energy_above_hull_meV_per_atom": 0}, "notes_on_the_results": {"notes": ["By their coarse meshes of k-points, the list's energies can be several meV off.", "Spins are opposed in half of the Am–Am pairs at 5.04 Å and in all at 5.07 Å. The spins form (110) layers 1.8 to 4.9 Å apart, two up and two down.", "This is the lowest state found from nine collinear starts. The list's distances and energies, per Am, are from rougher runs with fewer k-points, on the structure relaxed from parallel spins. With the full k-points, and relaxed only where that promised a gain, this state lies 3.6 meV per Am below parallel spins. Relaxing this order promised next to no gain, so its structure is the one to which the parallel start relaxed. The list leaves out further states, from +13.9 up. In the list, the states at 0 and +12.6 are metals."]}}